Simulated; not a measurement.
{"formula": "Na3USn2Se6", "space_group": "C2/m", "property": "Bader charges", "method": {"name": "r²SCAN+rVV10, with Bader's analysis of the density", "program": "our DFT code", "known_error": "In our tests on over 100 crystals, our DFT code's and VASP's mean charges of an element differed by 0.01 e in the median, and by about 0.3 e at most, in perchlorates, where our DFT code's match a calculation with all the electrons."}, "notes": ["A Bader charge is not an oxidation state: in a salt it's usually smaller, and in an alloy it also counts how the atoms share the space.", "Our own script averages the atoms' charges, and gives any maximum of the density on a bond between two like atoms of a non-metal or metalloid to those atoms.", "The values leave out spin–orbit coupling.", "The remaining notes are on the crystal's structure and ground state.", "A partly filled 5f shell has several states in r²SCAN, and a calculation can end in one that is up to 0.1 eV per atom above the lowest, with another gap and another ranking of the magnetic orders.", "The ground state's moments on uranium are the spins alone, without the orbital moments that spin–orbit coupling brings. The real moments on uranium, and their order, may be quite different, or they may vanish.", "r²SCAN puts the filled 5f levels of uranium too high and the empty ones too low, so the real gap may be much wider than r²SCAN's.", "r²SCAN+rVV10 can choose the wrong magnetic order, or give one to a crystal that really has none."], "caution": "The crystal's structure or ground state is in some doubt; see the notes after the results.", "values": {"mean_charges_e": {"Na": 0.86, "U": 1.98, "Sn": 0.98, "Se": -1.09}, "mean_basin_volumes_Å3": {"Na": 9.8, "U": 20.0, "Sn": 23.1, "Se": 36.1}}, "structure": {"cell": {"a": 7.346, "b": 12.732, "c": 7.123, "beta": 110.23}, "sites": [["Na", "2a", 0, 0, 0], ["Na", "4g", 0, 0.3261, 0], ["U", "2d", 0, 0.5, 0.5], ["Sn", "4h", 0, 0.1652, 0.5], ["Se", "4i", 0.2655, 0, 0.7317], ["Se", "8j", 0.2343, 0.3436, 0.7337]], "relaxed_in": "r²SCAN+rVV10", "starting_structure": "a calculated one from the Alexandria database"}, "ground_state": {"method": "r²SCAN+rVV10", "program": "our DFT code", "energy_above_hull_meV_per_atom": 10, "magnetic_order": "antiferromagnetic"}, "notes_on_the_results": {"notes": ["The remaining notes are on the crystal's structure and ground state.", "The ground state's band edges weren't searched for again with spin–orbit coupling, so its gap with that may be too wide."]}, "run_times": {"this_property": ["Our DFT code, r²SCAN+rVV10 single point with Bader charges (24 atoms, 80 k-points, spin-polarised): 54 s on 16 vCPUs (AMD EPYC)."]}}